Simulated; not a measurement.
{"formula": "Ba5Sr4", "space_group": "I4/mmm", "property": "surface energy and work function", "of": {"face": "(1 0 0)", "termination": "Sr, with 2 Ba at 2.55 Å and BaSr2 at 5.04 Å beneath it as cut"}, "method": {"name": "r²SCAN on a slab", "program": "dft", "known_error": "In our r²SCAN tests on four faces of Fe and Ni, work functions were 0.25 to 1.0 eV too low, and Fe's mean surface energy matched measurement; other magnets' are untested."}, "notes": ["The slab was started in the crystal's magnetic order, and no other was tried at the face.", "The surface stress is rough: in our test on one face of a metal, it went from 0.8 to 1.9 N/m with the mesh and the thickness.", "The cut isn't flat, but goes round some atoms.", "The cut breaks 13.2 Sr–Sr (4.22 to 4.76 Å), 10.6 Ba–Sr (4.93 Å) and 5.3 Ba–Ba (4.30 Å) bonds per nm², for the two new faces together.", "The slab is bare and stoichiometric. A learned potential (PET-OMat) chose its cut and starting positions, from which r²SCAN relaxed it. A reconstruction may have been missed, and no other thickness was tried."], "caution": "The crystal's structure or ground state is in some doubt; see the notes after the results.", "structure": {"cell": {"a": 14.831, "c": 5.094}, "sites": [["Ba", "2a", 0, 0, 0], ["Ba", "8h", 0.3325, 0.3325, 0], ["Sr", "8i", 0.3397, 0, 0]], "relaxed_in": "r²SCAN", "starting_structure": "a calculated one from the Alexandria database", "slab": {"atoms": 18, "thickness_A": 14.8, "surface_cell": {"a": 5.09, "b": 14.83, "gamma": 90.0}}}, "values": {"surface_energy_J_per_m2": 0.44, "work_function_eV": 2.42, "tensile_surface_stress_averaged_over_directions_N_per_m": 0.3, "outer_atoms_move_out_from_slab_middle_A": {"Sr": -0.2}}, "ground_state": {"method": "r²SCAN", "program": "dft", "energy_above_hull_meV_per_atom": 2, "magnetic_order": "ferromagnetic", "kind_of_order_is_decided_in_this_method": false}, "notes_on_the_results": {"notes": ["Another cut of this face gives 0.33 J/m².", "The remaining notes are on the crystal's structure and ground state.", "The magnetic order is undecided, since the runs disagree on how the lowest states rank. DFT often gives a metal weak moments that the real one lacks, so this one's may not be real."]}, "run_times": {"this_property": ["The learned potential PET-OMat, first guess at the structure, which DFT may not use (9 atoms): 25 s on 4 vCPUs (AMD EPYC).", "The learned potential PET-OMat, screening and relaxations of candidate slabs, 4 runs (at most 96 atoms): from 37 s (1 face) to 2.2 min (12 faces) on 16 vCPUs (AMD EPYC), summing to 4.2 min.", "r²SCAN relaxation in a fixed cell, 5 runs (spin-polarised, cell with vacuum): from 4.0 min (18 atoms, 24 k-points, 5 steps) to 39 min (54 atoms, 9 k-points, 9 steps) on 16 vCPUs (Intel Xeon), summing to 76 min.", "r²SCAN single point, 9 runs (spin-polarised): from 3.6 min (18 atoms, 224 k-points) to 18 min (54 atoms, 16 k-points, cell with vacuum) on 16 vCPUs (Intel Xeon), summing to 88 min.", "Together these used 45 vCPU-hours.", "These runs were for 5 cuts of its faces together."]}}